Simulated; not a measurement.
{"fragment": "CH3NH2", "formula": "CH5N", "face": "Ru(10-15)", "about": "Part of a network of reactions for the thermal atomic layer deposition of Ru on itself. The slab was cut from the crystal at rev-vdW-DF2's lattice (a = 2.711, c = 4.276 Å), and is 7.2 Å thick, with its lowest 50% of atoms held. It has narrow (0001) terraces, between steps of both close-packed sorts. In rev-vdW-DF2's tests of this slab with Cl, CO and an adatom, a finer k-mesh than the energies' moved an energy of adsorption by up to 0.01 eV (0.6%), a wider cell (where the site was the same) by 0.01 eV (0.6%), and more held layers by 0.13 eV (7.0%), where the percentages are of those energies' mean size.", "method": "Plane-wave PAW DFT. rev-vdW-DF2 made the structures and vibrations, from starts that learned potentials proposed, and r²SCAN+rVV10, optB88-vdW and RPBE are single points on those structures. optB88-vdW is close kin to rev-vdW-DF2, so their agreement shows little, and RPBE has no dispersion, so it binds large fragments too weakly. A star marks what is adsorbed. Each fragment is alone in its cell on a clean face, where a film that grows is crowded and rough. Energies are electronic, with no zero-point energy unless they say so. The slab is Ru80, with its lowest 40 atoms held, in a cell of 1.35 nm² by 25 Å, with a dipole correction. Its k-mesh is 2×2 shifted for structures and 3×3 for energies, which are extrapolated from a Gaussian smearing of 0.2 eV. Each energy had a search for lower electronic states. rev-vdW-DF2's also tested for a magnet, and the other methods have spin only where it found one. Free molecules and solids were relaxed in rev-vdW-DF2 too, in cells and meshes of their own, and each method has one cutoff for them and the slab. Atoms count as bonded within 1.22 times the sum of their covalent radii plus 0.1 Å, and hollows of different stacking aren't told apart. Wavenumbers are with the slab held still, so by the reduced mass the stretch of a bond to one of its atoms is too low, by up to about half where that atom is much the lighter.", "search": "The learned potential PET-MAD relaxed 40 starts, which were made by docking it at random sites. It then tried 16 changes to the lowest. Another learned potential relaxed 96 more starts. DFT relaxed 5 of the proposed structures.", "known_errors": ["Against 9 binding energies of H, O and small molecules on Ru, Rh and Ir, derived from measurements, the mean absolute error was 0.33 eV (29% of the mean size) in rev-vdW-DF2, 0.49 (43%) in r²SCAN+rVV10, 0.33 (29%) in optB88-vdW and 0.29 (25%) in RPBE. In rev-vdW-DF2, all of them were too strong. RPBE's error is mostly that of NH₃ and two alkanes, which it binds too weakly or not at all. In rev-vdW-DF2, 7 differences between them of over 0.2 eV (0.61 on average) were 25% off, and 100% had the right sign. So rev-vdW-DF2 missed our pass mark (0.2 eV and 25%, with differences under 50% off and 85% right in sign). Trends between faces are barely tested. No measured case had a halogen, a precursor or a large ligand, or was on Mo or a compound.", "A random 75 early fragments were searched again, about three times as hard and from another seed. In rev-vdW-DF2 that found a state over 0.1 eV lower (3% of a mean formation energy) in 6 of them, by at most 0.8 eV. The larger ones among them had had about 50 to 65 starts on PET-MAD, where later ones have 112."], "adsorption_energy_eV": {"reaction": "CH3NH2(g) → CH3NH2*", "rev-vdW-DF2": -1.55, "r²SCAN+rVV10": -1.72, "optB88-vdW": -1.56, "RPBE": -0.87, "range": "0.85 eV, 60% of their mean size (0.17 eV without RPBE)", "signs": "agree"}, "formation_energy_eV": {"reaction": "CH4(g) + NH3(g) → CH3NH2* + H2(g)", "rev-vdW-DF2": -0.51, "r²SCAN+rVV10": -0.57, "optB88-vdW": -0.53, "RPBE": 0.29, "range": "0.86 eV, 181% of their mean size (0.06 eV without RPBE)", "signs": "differ, but only by RPBE's"}, "desorption": {"about": "Whole, by detailed balance with an ideal gas, assuming that every collision sticks with no barrier, on 15 sites a nm². It may react sooner. The adsorbate's atoms vibrate harmonically on a rigid slab, with imaginary modes and those under 50 cm⁻¹ raised to that, which understates the entropy of what is loosely bound.", "°C": [200, 300, 400], "rev-vdW-DF2_zero_point_change_on_adsorbing_eV": 0.07, "free_energy_of_adsorption_at_10_Pa_eV": {"rev-vdW-DF2": [-0.34, -0.1, 0.14], "r²SCAN+rVV10": [-0.51, -0.27, -0.03], "optB88-vdW": [-0.34, -0.1, 0.13], "RPBE": [0.35, 0.59, 0.82]}, "log10_rate_constant_per_s": {"rev-vdW-DF2": [0.6, 3.3, 5.1], "r²SCAN+rVV10": [-1.2, 1.8, 3.8], "optB88-vdW": [0.6, 3.2, 5.1], "RPBE": [7.9, 9.3, 10.2], "range": [9.1, 7.5, 6.4], "range_without_RPBE": [1.8, 1.5, 1.3]}}, "in_rev-vdW-DF2": {"bonded": "N to 1 Ru", "bonds_to_the_slab_Å": {"N5–Ru(s)": [2.17]}, "own_bonds_Å": {"C1–H2": 1.1, "C1–H3": 1.1, "C1–H4": 1.1, "C1–N5": 1.48, "N5–H6": 1.03, "N5–H7": 1.03}, "bader_charge_e": 0.12, "bader_charges_e": {"C1": 0.29, "H2": 0.02, "H3": 0.03, "H4": 0.03, "N5": -1.0, "H6": 0.37, "H7": 0.38}, "work_function_eV": {"clean": 4.87, "with_it": 4.19}, "d_band_centre_of_the_bonded_atoms_when_clean_eV": -1.32, "largest_move_of_a_slab_atom_Å": 0.05, "wavenumbers_cm-1": "44 64 80 179 215 352 555 964 983 998 1170 1285 1391 1436 1444 1562 2912 2974 3030 3254 3381", "structure_Å": "C1 0.00 0.00 2.57; H2 -0.63 0.05 3.47; H3 1.04 -0.17 2.86; H4 -0.34 -0.84 1.95; N5 -0.09 1.24 1.76; H6 0.15 2.06 2.33; H7 -1.07 1.38 1.44; Ru(s) 1.02 1.34 -0.10"}, "run_times": ["a search for a fragment's poses with the learned potential PET-MAD (87 atoms): 278 s on 16 vCPUs (Intel Xeon).", "relaxations with a learned potential, and not DFT (87 atoms): 11 s on one shared H100.", "rev-vdW-DF2 relaxation of a slab, 6 runs (80 to 87 atoms): 45 to 906 s each on 16 vCPUs (AMD EPYC, Intel Xeon).", "rev-vdW-DF2 single point on a slab, with a search for lower electronic states, 3 runs (80 to 87 atoms): 31 to 879 s each on 16 vCPUs (AMD EPYC, Intel Xeon).", "r²SCAN+rVV10 single point on a slab, with a search for lower electronic states, 2 runs (80 to 87 atoms): 170 to 225 s each on 16 vCPUs (AMD EPYC).", "optB88-vdW single point on a slab, with a search for lower electronic states, 2 runs (80 to 87 atoms): 45 to 150 s each on 16 vCPUs (AMD EPYC, Intel Xeon).", "RPBE single point on a slab, with a search for lower electronic states, 2 runs (80 to 87 atoms): 39 to 118 s each on 16 vCPUs (AMD EPYC, Intel Xeon).", "rev-vdW-DF2 force constants of an adsorbate by finite differences in the DFT code, 2 runs (87 atoms): 512 to 823 s each on 16 vCPUs (AMD EPYC, Intel Xeon)."]}